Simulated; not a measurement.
{"formula": "Co6OF11", "space_group": "P1", "property": "magnetic ground state among collinear orders", "method": {"name": "r²SCAN+U (U = 2.3 eV on Co)", "program": "dft", "known_error": "On oxides and halides with a U in our tests, it told rightly whether a magnet has a net moment or is an antiferromagnet in 158 of 184, missed measured ordered moments by 0.3 μB on average, and gave an order to 10 of 11 that really have none. Its competing phases and elements may have used any of our builds. Put on one zero, their energies agreed within 0.13 meV per atom in nine of ten, but about one magnetic run in fifty ended in another state."}, "notes": ["The moments are spins alone, and a site's is that within a sphere whose radius is about 0.4 of its atom's shortest bond.", "A label such as Co1 counts that element's sites, in the structure's order.", "In our tests on five chlorides and bromides, the gap in r²SCAN with a U was up to 1.5 eV too narrow. We have tested no fluoride, whose gap may be several eV too narrow."], "caution": "Some of these results are doubtful; see the notes after them.", "values": {"magnetic_order": "ferrimagnetic", "kind_of_order_is_decided_in_this_method": false, "net_moment_μB_per_formula_unit": 1.0, "magnetisation_T": 0.056, "site_moments_μB": {"Co1": 2.62, "Co2": 2.63, "Co3": 2.8, "Co4": -2.57, "Co5": -2.58, "Co6": -2.63, "O": 0.36, "F1": 0.04, "F2": 0.05, "F9": 0.05, "F10": 0.05}, "list_of_orders": [{"order": "the ground state's order (spins opposed in none of the Co4–Co5 pairs at 3.08 Å, none of the Co1–Co2 pairs at 3.17 Å, none of the Co2–Co3 pairs at 3.18 Å, all of the Co3–Co4 pairs at 3.39 Å, all of the Co3–Co5 pairs at 3.44 Å, all of the Co1–Co5 pairs at 3.68 Å and all of the Co1–Co6 pairs at 3.69 Å)", "energy_meV_per_magnetic_atom": -25}, {"order": "spins opposed in none of the Co4–Co5 pairs at 3.08 Å, all of the Co1–Co2 pairs at 3.17 Å, none of the Co2–Co3 pairs at 3.18 Å, all of the Co3–Co4 pairs at 3.39 Å, all of the Co3–Co5 pairs at 3.44 Å, all of the Co1–Co5 pairs at 3.68 Å and none of the Co1–Co6 pairs at 3.69 Å", "energy_meV_per_magnetic_atom": -23}, {"order": "spins opposed in none of the Co4–Co5 pairs at 3.08 Å, none of the Co1–Co2 pairs at 3.17 Å, all of the Co2–Co3 pairs at 3.18 Å, all of the Co3–Co4 pairs at 3.39 Å, all of the Co3–Co5 pairs at 3.44 Å, all of the Co1–Co5 pairs at 3.68 Å and all of the Co1–Co6 pairs at 3.69 Å", "energy_meV_per_magnetic_atom": -23}, {"order": "spins opposed in all of the Co4–Co5 pairs at 3.08 Å, none of the Co1–Co2 pairs at 3.17 Å, none of the Co2–Co3 pairs at 3.18 Å, none of the Co3–Co4 pairs at 3.39 Å, all of the Co3–Co5 pairs at 3.44 Å, none of the Co1–Co5 pairs at 3.68 Å and all of the Co1–Co6 pairs at 3.69 Å", "energy_meV_per_magnetic_atom": -14.4}, {"order": "parallel spins", "energy_meV_per_magnetic_atom": 0}]}, "structure": {"cell": {"a": 4.659, "b": 5.642, "c": 7.865, "alpha": 87.69, "beta": 89.33, "gamma": 89.05}, "sites": [["Co", "1a", 0, 0, 0], ["Co", "1a", 0.0009, 0.3345, 0.6677], ["Co", "1a", 0.029, 0.6471, 0.3236], ["Co", "1a", 0.4855, 0.503, 0.0097], ["Co", "1a", 0.4949, 0.1737, 0.3315], ["Co", "1a", 0.5107, 0.8301, 0.6622], ["O", "1a", 0.2929, 0.4661, 0.2368], ["F", "1a", 0.1916, 0.6385, 0.5639], ["F", "1a", 0.196, 0.9586, 0.2349], ["F", "1a", 0.1977, 0.2958, 0.8977], ["F", "1a", 0.3056, 0.8001, 0.8964], ["F", "1a", 0.3124, 0.1317, 0.5656], ["F", "1a", 0.6932, 0.5335, 0.7737], ["F", "1a", 0.6953, 0.201, 0.1007], ["F", "1a", 0.7159, 0.8629, 0.4258], ["F", "1a", 0.8032, 0.702, 0.1055], ["F", "1a", 0.8006, 0.3778, 0.4361], ["F", "1a", 0.8082, 0.0337, 0.7655]], "relaxed_in": "r²SCAN+U (U = 2.3 eV on Co)", "starting_structure": "a calculated one from the Alexandria database"}, "ground_state": {"method": "r²SCAN+U", "program": "dft", "energy_above_hull_meV_per_atom": 24}, "notes_on_the_results": {"notes": ["By their coarse meshes of k-points, the list's energies can be several meV off.", "Spins are parallel out to 3.24 Å, and opposed in all of the Co3–Co4 pairs at 3.36 Å and in all of the Co3–Co5 pairs at 3.41 Å.", "This is the lowest state found from 47 collinear starts. The list's distances and energies, per Co, are from rougher runs with fewer k-points, on the structure relaxed from parallel spins. With the two compared states relaxed and with the full k-points, this state lies 35 meV per Co below parallel spins. The list leaves out further states, from −22 up.", "The electrons with a U may settle in several states, and this is the lowest that a search found in this cell."]}}